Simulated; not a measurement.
{"material": "amorphous Hf₅₉La₂₄Al₁₇ oxide", "nominal_atomic_percent": {"Al": 6.08, "Hf": 21.11, "La": 8.59, "O": 64.22}, "how_its_cells_were_made": "The learned potential PET-MAD-S 1.6 cooled 6 melts of about 100 atoms (starting temperature 4200 to 4500 K) at 93 to 99 K/ps, with its pressure corrected to DFT's, to 45% of their starting temperature, and then to 300 K in a few ps. VASP, in r²SCAN+rVV10 without spin, then relaxed each glass's atoms and volume at 0 K. Springs kept the hot anions from pairing. So fast a quench leaves more disorder than a real glass has, and the composition may really crystallise or unmix.", "cell": "Number 4 of 6. One cell's values scatter about the glass's.", "atoms_in_the_cell": {"Al": 6, "Hf": 21, "La": 8, "O": 63}, "structure": {"method": "A learned potential's quench, last relaxed in r²SCAN+rVV10 by our DFT code.", "cubic_cell_side_angstrom": 10.992, "positions_angstrom": {"Al": [[4.95, 3.55, 3.52], [2.96, 8.8, 8.53], [0.47, 3.41, 9.38], [2.53, 1.96, 5.14], [2.64, 5.07, 3.73], [4.26, 10.93, 7.49]], "Hf": [[6.07, 2.53, 0.21], [7.36, 5.44, 9.67], [2.14, 4.6, 6.84], [8.74, 9.42, 4.16], [8.02, 10.78, 0.24], [10.11, 4.78, 4.3], [3.92, 6.44, 1.37], [3.18, 1.37, 9.81], [1.08, 7.67, 2.74], [6.07, 8.77, 2.77], [1.5, 6.62, 10.3], [3.44, 7.73, 5.14], [6.91, 5.29, 1.93], [8.92, 2.03, 9.06], [6.84, 6.22, 5.22], [5.05, 0.24, 4.56], [3.22, 10.12, 1.73], [9.17, 4.78, 7.13], [5.51, 8.24, 10.0], [9.27, 7.88, 1.18], [4.22, 5.42, 9.18]], "La": [[0.16, 8.05, 6.7], [7.65, 10.11, 7.7], [7.95, 1.79, 3.18], [10.6, 1.32, 6.09], [0.36, 10.4, 9.65], [10.06, 4.42, 0.98], [6.02, 2.9, 7.24], [0.35, 0.91, 2.33]], "O": [[1.63, 2.73, 6.42], [8.97, 6.09, 5.44], [7.08, 4.9, 6.69], [9.88, 9.32, 0.13], [0.0, 6.78, 1.0], [5.73, 2.14, 4.47], [2.18, 5.74, 8.46], [9.15, 0.06, 9.45], [1.2, 1.24, 4.32], [9.28, 3.37, 5.41], [4.19, 2.1, 0.27], [10.94, 10.34, 7.41], [6.17, 4.84, 4.0], [9.58, 0.27, 4.11], [5.7, 6.86, 2.45], [4.38, 9.23, 3.88], [4.11, 4.32, 7.46], [8.7, 5.37, 2.81], [2.25, 0.14, 0.29], [5.63, 3.99, 9.62], [7.98, 3.75, 8.64], [4.8, 9.42, 8.52], [6.65, 0.86, 1.34], [1.25, 8.01, 4.73], [1.49, 9.66, 2.52], [2.84, 5.75, 5.38], [7.77, 9.22, 1.74], [10.41, 3.16, 7.98], [7.2, 1.42, 9.95], [8.3, 1.33, 7.26], [10.19, 3.11, 2.88], [5.76, 10.8, 6.47], [10.04, 8.27, 3.04], [3.54, 0.7, 5.9], [3.56, 7.51, 9.65], [7.71, 4.02, 0.35], [7.16, 9.29, 9.98], [8.89, 6.18, 8.55], [3.88, 4.73, 2.47], [0.9, 5.34, 3.32], [5.95, 6.65, 8.77], [3.84, 0.55, 2.89], [0.17, 5.25, 6.29], [8.11, 6.45, 0.39], [3.01, 6.93, 3.21], [2.74, 8.48, 6.83], [2.05, 2.79, 9.2], [9.26, 0.77, 1.44], [1.19, 8.27, 9.08], [6.09, 3.38, 2.09], [2.33, 7.72, 0.96], [3.3, 3.36, 4.35], [5.24, 7.22, 5.76], [5.55, 6.13, 0.12], [0.29, 4.99, 10.07], [4.67, 1.36, 8.48], [6.89, 10.49, 3.9], [7.37, 7.89, 4.04], [4.84, 8.94, 0.98], [10.49, 2.4, 10.47], [8.96, 9.05, 6.03], [3.01, 5.33, 10.9], [2.7, 10.64, 8.59]]}}, "density": {"method": "The volume that VASP's r²SCAN+rVV10 gave after the learned potential's quench.", "known_error": "It was 4% from the measured density (root mean square) in 45 oxide glasses and dense films.", "g_per_cm3": 7.54}, "thermal_conductivity": {"method": "Calculated by the harmonic theory of Allen and Feldman, in r²SCAN+rVV10 without spin, by our plane-wave PAW DFT code. That relaxed the cell's atoms again at its volume, to 0.003 eV/Å, and found its force constants by perturbation theory, at 500 eV and Γ. They were interpolated to 4×4×4 wavevectors, with the long-ranged forces of the Born charges. A mode's diffusivity sums its couplings to the others by the heat flux, and we gave that sum's delta function a Gaussian's standard deviation of 1.1 meV, which is four spacings of the lower half of the modes. The modes have Bose–Einstein statistics, and the structure is frozen at every temperature. Anharmonicity, the long free paths of sound waves, any electrons' heat and a film's interfaces are left out.", "known_error": "It usually reads low, and it failed its check on films. For about 55 bulk oxide glasses at room temperature, it gave a median 0.8 of the measured value, and 0.65 to 1.1 for eight in ten. About a quarter of those were measured as diffusivities, which we multiplied by our own heat capacities. For 19 oxide and nitride films the median was 0.8 too, but that range was 0.5 to 1.6, and it predicted the changes between one laboratory's films no better than assuming none. In–Zn and In–Ga–Zn oxides read 0.45 to 0.75, and no oxide of Hf or Zr could be checked. Other temperatures are nearly unchecked, and the cold values can be much lower still, as Si₃N₄'s was at 100 K.", "at_300_k_w_per_m_k": 0.765, "along_x_y_and_z_at_300_k_w_per_m_k": [0.808, 0.706, 0.781], "by_temperature_w_per_m_k": {"100 K": 0.389, "150 K": 0.529, "200 K": 0.634, "250 K": 0.71, "300 K": 0.765, "400 K": 0.833, "500 K": 0.871, "600 K": 0.894}}, "dielectric_response": {"method": "Perturbation theory in r²SCAN+rVV10 by our DFT code, on a shifted 2×2×2 mesh, with the ions' part from the harmonic modes at Γ. One soft mode can dominate that part in a cell.", "known_error": "These weren't themselves checked against measurements. In 356 oxide cells both constants were a median 2% above those of a method in VASP, whose static constant erred by about 25% against measured oxides. That one was 1.6 to 1.8 times too high for five of nine films with much La or Zr, and only 0.4 to 0.6 of the four highest measured constants, those of Nb₂O₅, SrTa₂O₆, LaLuO₃ and a bismuth borate.", "electronic_dielectric_constant": 3.97, "static_dielectric_constant": 20.7, "mean_born_charges_e": {"Al": 2.95, "Hf": 4.7, "La": 4.18, "O": -2.38}}, "run_times": ["r²SCAN+rVV10 relaxation, perturbation theory with a field and Allen–Feldman sums in our DFT code (98 atoms): 742 s on 16 vCPUs (AMD EPYC)."]}